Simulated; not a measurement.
{"formula": "Zn4P6N12S", "space_group": "I-43m", "property": "surface energy and band edges", "of": {"face": "(1 0 0)", "termination": "half a plane of P, with 2 Zn at 0.69 Å beneath it as cut"}, "method": {"name": "r²SCAN on a slab, with HSE06 for the band edges that are marked so", "program": "dft", "known_error": "In our tests on ten faces, ionisation energies were on average 0.4 eV off in HSE06 and 0.8 in r²SCAN, and up to 1.1 and 1.7 too low (MgO), and seven faces' affinities 0.3 and 0.4 eV off on average, and up to 0.9 and 1.2; the surface energy is untested."}, "notes": ["The band edges are the crystal's own, and leave out the face's states in the gap.", "The cut leaves half of one plane on each side, and a face that ends in a whole plane can have very different values.", "The cut breaks 6.0 P–N (1.63 Å) and 6.0 Zn–N (2.02 Å) bonds per nm², for the two new faces together.", "The slab is bare and stoichiometric. A learned potential (PET-OMat) chose its cut and starting positions, from which r²SCAN relaxed it, with its middle held. A reconstruction may have been missed.", "The remaining notes are on the crystal's structure and ground state.", "The gap in r²SCAN is typically 20 to 30% too narrow, by our tests."], "caution": "Some of these results are doubtful; see the notes after them.", "values": {"surface_energy_J_per_m2": 2.13, "ionisation_energy_eV": 6.72, "electron_affinity_eV": 1.92, "ionisation_energy_hse06_eV": 7.27, "electron_affinity_hse06_eV": 1.44, "gap_at_face_eV": 1.23, "filled_surface_states_above_valence_top_eV": 1.18, "empty_surface_states_below_conduction_bottom_eV": 2.38, "tensile_surface_stress_averaged_over_directions_N_per_m": 3.1, "outer_atoms_move_out_from_slab_middle_A": {"P": 0.17}}, "structure": {"cell": {"a": 8.176}, "sites": [["Zn", "8c", 0.1658, 0.1658, 0.1658], ["P", "12d", 0.25, 0.5, 0], ["N", "24g", 0.1401, 0.1401, 0.41], ["S", "2a", 0, 0, 0]], "relaxed_in": "r²SCAN", "starting_structure": "a calculated one from the Materials Project", "slab": {"atoms": 115, "thickness_A": 20.4, "surface_cell": {"a": 8.18, "b": 8.18, "gamma": 90.0}}}, "ground_state": {"method": "r²SCAN", "program": "dft", "energy_above_hull_meV_per_atom": 0, "magnetic_order": "none"}, "notes_on_the_results": {"notes": ["Relaxing forms new N–N bonds of 1.50 Å.", "The face's states suggest that broken P–N bonds are left dangling, and a face that rebonds can have a far lower energy and other band edges."]}, "run_times": {"this_property": ["The learned potential PET-OMat, first guess at the structure, which DFT may not use (23 atoms): 8 s on 4 vCPUs (AMD EPYC).", "The learned potential PET-OMat, screening and relaxations of candidate slabs, 5 runs: from 2.1 min (at most 128 atoms, 1 face) to 8.9 min (at most 128 atoms, 6 faces) on 16 vCPUs (AMD EPYC), summing to 25 min.", "r²SCAN single point, 16 runs: from 14 s (69 atoms, 9 k-points, cell with vacuum) to 8.8 min (138 atoms, 40 k-points, cell with vacuum) on 16 vCPUs, summing to 32 min.", "r²SCAN single point, 5 runs: from 14 s (23 atoms, 54 k-points) to 72 s (46 atoms, 30 k-points) on 4 vCPUs (Intel Xeon), summing to 3.2 min.", "r²SCAN relaxation in a fixed cell, 7 runs (cell with vacuum): from 15 s (69 atoms, 4 k-points, 7 steps) to 5.5 min (138 atoms, 24 k-points, 9 steps) on 16 vCPUs, summing to 16 min.", "r²SCAN single point with band energies, 2 runs (cell with vacuum): 1.9 min (115 atoms, 9 k-points, bands at 16 k-points) and 3.1 min (138 atoms, 6 k-points, bands at 17 k-points) on 16 vCPUs (Intel Xeon).", "r²SCAN single point with band energies (23 atoms, 3×3×3 k-mesh, bands at 1 k-point): 6 s on 4 vCPUs (AMD EPYC).", "HSE06 single point with band energies (23 atoms, 3×3×3 k-mesh, bands at 4 k-points): 27 s on 16 vCPUs (Intel Xeon).", "HSE06 single point, 3 runs (cell with vacuum): from 58 s (92 atoms, 2 k-points) to 3.9 min (92 atoms, 6 k-points) on 16 vCPUs, summing to 6.2 min.", "Together these used 23 vCPU-hours.", "These runs were for 5 cuts of its faces together."]}}